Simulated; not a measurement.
{"formula": "SrAg2InGe", "space_group": "Imm2", "property": "relaxed structure and formation energy", "method": {"name": "r²SCAN", "program": "dft", "known_error": "On alloys and other crystals with few anions or none in our tests, it missed measured formation enthalpies by 0.05 eV per atom and volumes by 1.5% on average. Its competing phases and elements may have used any of our builds. Put on one zero, their energies agreed within 0.13 meV per atom in nine of ten, but about one magnetic run in fifty ended in another state."}, "notes": ["A learned potential took the relaxation's first steps, and DFT finished it. No distortion of lower symmetry was looked for, except any that an order of spins or orbitals brings, so the crystal may be unstable against one.", "The hull is built from a list of measured and predicted phases of these elements, in the same method. Most of those were relaxed by a learned potential and then loosely by DFT, which in a few left the potential's cell as it was.", "In our tests the cohesive energies of 22 transition metals missed by 0.4 eV per atom on average, and a compound carries its elements' errors in proportion.", "The states at the Fermi level are averaged over about 0.1 eV.", "A label such as Ag1 counts that element's sites, in the structure's order.", "The formation energy is relative to fcc Sr (ferromagnetic in r²SCAN, unlike the real metal; the moments lower that metal by about 8 meV per Sr atom), fcc Ag, tetragonal In and diamond Ge.", "Our list of phases has no other structure of this formula, so none was compared."], "structure": {"cell": {"a": 4.342, "b": 4.557, "c": 11.819}, "sites": [["Sr", "2a", 0, 0, 0], ["Ag", "2a", 0, 0, 0.3858], ["Ag", "2b", 0, 0.5, 0.7259], ["In", "2b", 0, 0.5, 0.2476], ["Ge", "2a", 0, 0, 0.6033]], "relaxed_in": "r²SCAN", "before_relaxation": {"source": "a calculated one from the Alexandria database", "space_group": "Imm2", "cell": {"a": 4.402, "b": 4.569, "c": 11.926}, "sites": [["Sr", "2a", 0, 0, 0], ["Ag", "2a", 0, 0, 0.3866], ["Ag", "2b", 0, 0.5, 0.727], ["In", "2b", 0, 0.5, 0.2471], ["Ge", "2a", 0, 0, 0.6035]]}}, "values": {"formation_energy_eV_per_atom": -0.359, "energy_above_hull_meV_per_atom": 21, "cohesive_energy_eV_per_atom": 3.12, "band_gap_eV": 0.0, "states_at_fermi_level_per_eV_per_atom": 0.38, "unenhanced_sommerfeld_coefficient_mJ_per_K2_per_mol_of_atoms": 0.91, "density_g_per_cm3": 6.97, "volume_Å3_per_atom": 23.38, "magnetic_order": "none", "dimensions_of_bonding": 3, "is_polar": true, "nearest_neighbours_Å": {"Ag–Ge": 2.57, "In–Ge": 2.76, "Sr–Ge": 3.38}, "neighbours": {"Sr": "4 Ge at 3.38 Å, 8 Ag (4 at 3.42, 2 at 3.44 and 2 at 3.96 Å) and 4 In (2 at 3.69 and 2 at 3.71 Å)", "Ag1": "1 Ge at 2.57 Å, 2 In at 2.80 Å, 2 Ag at 2.88 Å and 4 Sr at 3.42 Å", "Ag2": "2 Ge at 2.70 Å, 2 Ag at 2.88 Å, 4 In at 3.16 Å and 4 Sr (2 at 3.44 and 2 at 3.96 Å)", "In": "2 Ge at 2.76 Å, 6 Ag (2 at 2.80 and 4 at 3.16 Å) and 4 Sr (2 at 3.69 and 2 at 3.71 Å)", "Ge": "3 Ag (1 at 2.57 and 2 at 2.70 Å), 2 In at 2.76 Å and 4 Sr at 3.38 Å"}, "lowest_mixture_of_other_formulas": [{"formula": "Sr2AgGe3", "space_group": "Fmmm", "share_of_atoms": 0.4, "formation_energy_eV_per_atom": -0.6, "structure_is_from": "OQMD"}, {"formula": "Ag7In", "space_group": "Fm-3m", "share_of_atoms": 0.356, "formation_energy_eV_per_atom": -0.032, "structure_is_from": "Alexandria"}, {"formula": "SrIn2", "space_group": "P6_3/mmc", "share_of_atoms": 0.133, "formation_energy_eV_per_atom": -0.621, "structure_is_from": "the Materials Project"}, {"formula": "SrAgIn3", "space_group": "I4mm", "share_of_atoms": 0.111, "formation_energy_eV_per_atom": -0.415, "structure_is_by_analogy": true}], "energy_above_that_mixture_meV_per_atom": 21}, "notes_on_the_results": {"notes": ["No lower state came from starting with parallel spins."]}, "run_times": {"relaxation_and_ground_state": ["The learned potential PET-MAD, first guess at the structure, which DFT may not use (5 atoms): 16 s on 4 vCPUs (AMD EPYC).", "r²SCAN single point, 5 runs (5 atoms): from 9 s (256 k-points, light settings) to 24 s (864 k-points) on 4 vCPUs (AMD EPYC), summing to 78 s.", "r²SCAN relaxation (5 atoms, 320 k-points, 6 steps): 30 s on 4 vCPUs (AMD EPYC).", "r²SCAN single point with band energies (5 atoms, 392 k-points, bands at 306 k-points): 46 s on 4 vCPUs (AMD EPYC).", "Together these used 11 vCPU-minutes."]}}